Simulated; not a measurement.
{"formula": "SnSe", "space_group": "Pnma", "property": "the elastic constants, and the bulk, shear and Young's moduli", "method": {"name": "small strains, starting from the crystal as relaxed in AM05", "program": "VASP 6.6.1", "run_in": "AM05", "as_run": ["VASP strained the relaxed crystal, in AM05."], "by_quantity": ["bulk modulus: AM05, Hill's mean"], "in_general": "The cell is strained slightly along each independent direction, its atoms are relaxed, and the elastic constants are read from the stresses, in the ground state's own method and magnetic order. The moduli are Hill's means for a dense polycrystal at 0 K. They say how a perfect crystal gives at first, and nothing of when it yields or breaks. Our DFT code, VASP or ABINIT gives the forces and stresses, and our own scripts fit the constants to them. Outside our DFT code they also relax the atoms, and they correct VASP's stress for its cutoff."}, "notes": ["VASP strained the relaxed crystal, in AM05."], "structure": {"cell": {"a": 11.446, "b": 4.146, "c": 4.428}, "sites": [["Sn", "4c", 0.1175, 0.25, 0.1031], ["Se", "4c", 0.3561, 0.25, 0.0208]], "relaxed_in": "AM05", "starting_structure": "a calculated one from the Materials Project"}, "values": {"bulk_modulus_in_GPa": 31, "shear_modulus_in_GPa": 20, "Young's_modulus_in_GPa": 50}, "notes_on_the_results": {"notes": ["Elastic constants in GPa (atoms relaxed under strains of about 1%, x along a and y in the plane of a and b): C₁₁ = 61.7, C₁₂ = 12.2, C₁₃ = 15.9, C₂₂ = 74.3, C₂₃ = 30.6, C₃₃ = 35.8, C₄₄ = 37.7, C₅₅ = 20.4, C₆₆ = 17.9.", "A polycrystal, by Hill's mean: bulk modulus 30.7 GPa, shear modulus 20.3 GPa, Young's modulus 49.9 GPa, Poisson's ratio 0.23."]}, "run_times": {"this_calculation": ["The learned potential PET-OMat, finite-difference Hessian to precondition DFT's relaxation, 7 runs (8 atoms): 11 to 13 s each on 4 vCPUs (AMD EPYC), summing to 84 s.", "VASP, AM05 relaxation in a fixed cell for the elastic constants, 7 runs (8 atoms, 240 k-points): from 2.4 min (2 steps) to 3.6 min (3 steps) on 16 vCPUs, summing to 21 min.", "Together these used 5.7 vCPU-hours."]}}